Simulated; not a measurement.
{"formula": "Au3Bi5Sb", "space_group": "P31m", "property": "relaxed structure and formation energy", "method": {"name": "r²SCAN+rVV10", "program": "dft"}, "notes": ["The values with spin–orbit coupling rest on a further run, with no atom moved. All the others leave it out.", "The hull is built from a list of measured and predicted phases of these elements, in the same method. Most of those were relaxed by a learned potential and then loosely by DFT, which in a few left the potential's cell as it was.", "In our tests the cohesive energies of 22 transition metals missed by 0.4 eV per atom on average, and a compound carries its elements' errors in proportion.", "Without spin–orbit coupling, which lowers free atoms of Tl, Pb, Bi and Po, the cohesive energy is too high.", "The states at the Fermi level are averaged over about 0.1 eV.", "A label such as Bi1 counts that element's sites, in the structure's order.", "The formation energy is relative to fcc Au, rhombohedral Bi and rhombohedral Sb.", "Our list of phases has no other structure of this formula, so none was compared."], "caution": "Some of these results are doubtful; see the notes after them.", "structure": {"cell": {"a": 7.365, "c": 5.249}, "sites": [["Au", "3c", 0.3264, 0, 0], ["Bi", "2b", "1/3", "2/3", 0.2683], ["Bi", "3c", 0.6614, 0, 0.7205], ["Sb", "1a", 0, 0, 0.2588]], "relaxed_in": "r²SCAN+rVV10", "before_relaxation": {"source": "a calculated one, made by putting other elements into a structure from the Materials Project or the Crystallography Open Database and relaxing it with the learned potential PET-OMat", "space_group": "P31m", "cell": {"a": 6.801, "c": 6.109}, "sites": [["Au", "3c", 0.261, 0, 0], ["Bi", "2b", "1/3", "2/3", 0.2444], ["Bi", "3c", 0.6018, 0, 0.6958], ["Sb", "1a", 0, 0, 0.3545]]}}, "values": {"formation_energy_eV_per_atom": 0.005, "energy_above_hull_meV_per_atom": 19, "cohesive_energy_eV_per_atom": 2.99, "band_gap_eV": 0.0, "states_at_fermi_level_per_eV_per_atom": 0.47, "unenhanced_sommerfeld_coefficient_mJ_per_K2_per_mol_of_atoms": 1.11, "density_g_per_cm3": 11.83, "volume_Å3_per_atom": 27.4, "magnetic_order": "none", "formation_energy_with_spin_orbit_eV_per_atom": 0.005, "band_gap_with_spin_orbit_eV": 0.0, "states_at_fermi_level_with_spin_orbit_per_eV_per_atom": 0.5, "dimensions_of_bonding": 3, "is_polar": true, "nearest_neighbours_Å": {"Au–Sb": 2.76, "Au–Bi": 2.85}, "neighbours": {"Au": "1 Sb at 2.76 Å and 5 Bi (2 at 2.85, 2 at 2.86 and 1 at 2.87 Å)", "Bi1": "3 Au at 2.85 Å and 3 Bi at 3.40 Å", "Bi2": "3 Au (2 at 2.86 and 1 at 2.87 Å) and 2 Bi at 3.40 Å", "Sb": "3 Au at 2.76 Å [trigonal pyramid]"}, "shortest_distances_of_other_pairs_Å": {"Bi–Sb": 3.48}, "lowest_mixture_of_other_formulas": [{"formula": "AuBi2", "space_group": "Pa-3", "share_of_atoms": 0.667, "formation_energy_eV_per_atom": -0.003, "structure_is_by_analogy": true}, {"formula": "AuBiSb", "space_group": "P2_13", "share_of_atoms": 0.333, "formation_energy_eV_per_atom": -0.033, "structure_is_from": "Alexandria"}], "energy_above_that_mixture_meV_per_atom": 19}, "notes_on_the_results": {"notes": ["DFT reaches this structure both by itself and after a learned potential has taken the relaxation's first steps. No distortion of lower symmetry was looked for, except any that an order of spins or orbitals brings, so the crystal may be unstable against one.", "The crystal's relaxation moved far from the starting structure.", "No lower state came from starting with parallel spins."], "on_the_method": {"known_error": "On compounds with a large volume per atom in our tests, it missed measured formation enthalpies by 0.06 eV per atom and volumes by 1.7% on average. Its competing phases and elements may have used any of our builds. Put on one zero, their energies agreed within 0.13 meV per atom in nine of ten, but about one magnetic run in fifty ended in another state."}}, "run_times": {"relaxation_and_ground_state": ["r²SCAN+rVV10 single point, 5 runs (9 atoms): from 14 s (45 k-points, spin-polarised) to 25 s (175 k-points, spin-polarised, light settings) on 4 vCPUs (AMD EPYC), summing to 95 s.", "r²SCAN+rVV10 single point (9 atoms, 490 k-points): 14 s on 16 vCPUs (Intel Xeon).", "r²SCAN+rVV10 relaxation (9 atoms, 175 k-points, 5 steps): 13 s on 16 vCPUs (AMD EPYC).", "r²SCAN+rVV10 relaxation, 2 runs (9 atoms, 80 k-points): 20 s (2 steps) and 26 s (8 steps) on 4 vCPUs (AMD EPYC).", "r²SCAN+rVV10 single point with band energies (9 atoms, 162 k-points, bands at 144 k-points): 20 s on 16 vCPUs (AMD EPYC).", "r²SCAN+rVV10 single point with density of states (9 atoms, 96 k-points, 768-point k-mesh for the density of states): 12 s on 16 vCPUs (AMD EPYC).", "r²SCAN+rVV10+SOC single point with density of states (9 atoms, 96 k-points, 768-point k-mesh for the density of states): 35 s on 16 vCPUs (AMD EPYC).", "Together these used 34 vCPU-minutes."]}}